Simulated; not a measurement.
{"formula": "Ba5Ag2N2", "space_group": "C2/m", "property": "Bader charges", "method": {"name": "r²SCAN+rVV10, with Bader's analysis of the density", "program": "our DFT code", "known_error": "In our tests on over 100 crystals, our DFT code's and VASP's mean charges of an element differed by 0.01 e in the median, and by about 0.3 e at most, in perchlorates, where our DFT code's match a calculation with all the electrons."}, "notes": ["Sites are numbered by element in the order of the structure's list, and are given only where an element's atoms differ by 0.05 e or more.", "A Bader charge is not an oxidation state: in a salt it's usually smaller, and in an alloy it also counts how the atoms share the space.", "Our own script averages the atoms' charges, and gives any maximum of the density on a bond between two like atoms of a non-metal or metalloid to those atoms.", "Electrons between the atoms, as in an electride, count as an atom's unless the density has a maximum there."], "structure": {"cell": {"a": 16.941, "b": 4.797, "c": 7.732, "beta": 95.14}, "sites": [["Ba", "2a", 0, 0, 0], ["Ba", "4i", 0.1265, 0, 0.6025], ["Ba", "4i", 0.3212, 0, 0.9323], ["Ag", "4i", 0.4804, 0, 0.668], ["N", "4i", 0.159, 0, 0.9127]], "relaxed_in": "r²SCAN+rVV10", "starting_structure": "a calculated one from the Alexandria database"}, "values": {"mean_charges_e": {"Ba": 1.12, "Ag": -0.99, "N": -1.81}, "charges_of_unlike_sites_e": {"Ba1": 1.24, "Ba2": 0.94, "Ba3": 1.24}, "mean_basin_volumes_Å3": {"Ba": 36.9, "Ag": 40.6, "N": 23.7}}, "ground_state": {"method": "r²SCAN+rVV10", "program": "our DFT code", "energy_above_hull_meV_per_atom": 84, "magnetic_order": "none"}, "run_times": {"this_property": ["Our DFT code, r²SCAN+rVV10 single point with Bader charges (9 atoms, 288 k-points): 19 s on 16 vCPUs (AMD EPYC)."]}}